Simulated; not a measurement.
{"formula": "La2ZnTiO6", "space_group": "P2_1/c", "property": "point defect", "of": {"defect": "La vacancy"}, "method": {"name": "r²SCAN supercell at one k-point, searched from several starting structures in PBEsol, corrected for its size, and set against HSE06's band edges", "program": "VASP 6.6.1, with our DFT code for the band edges and the permittivity, and pydefect 0.10.1 for the correction", "known_error": "This sort of defect wasn't checked systematically, but donors' levels deeper than 0.1 eV were 0.4 eV from measured ones on average, and anion vacancies' 0.6 eV; formation energies were 0.5 eV off for Schottky and Frenkel pairs, nearly all in halides, and a like calculation of neutral oxygen vacancies was 0.8 eV off."}, "notes": ["Charges from +3 to −3 were calculated, in a supercell of 80 atoms whose images lie 11.1 Å apart. There, at one mean-value k-point, away from Γ, VASP relaxed 61 defect structures with PBEsol, and then, with r²SCAN, the best at each charge that the defect held. A relaxation stops, often at its first step in the second functional, once it is predicted to gain under 4 meV more in the first or 8 meV in the second, and that gain is counted. One that runs out of steps may have up to 50 meV left. The size correction (after Kumagai and Oba) uses a static permittivity of 37 to 40 by axis.", "The remaining notes are on the crystal's structure and ground state.", "In a wide-gap oxide of Ti, V, Nb, Ta, Mo or W, the gap in r²SCAN is typically 0 to 15% below the measured edge of absorption, by our tests."], "caution": "Some of these results are doubtful; see the notes after them.", "values": {"host_band_gap_eV": 4.69, "stable_charges": [2, 1, -3], "further_charges_may_be_stable": true, "transition_levels": [{"charges": "+2/+1", "above_valence_band_eV": 0.88, "below_conduction_band_eV": 3.81}, {"charges": "+1/-3", "above_valence_band_eV": 0.91, "below_conduction_band_eV": 3.78}], "formation_energy_with_fermi_level_at_valence_band_top_eV": {"+3": 3.36, "+2": 3.15, "+1": 4.03, "0": 5.11, "-1": 6.18, "-3": 7.66}, "formation_energy_with_fermi_level_in_mid_gap_eV": 0.63, "growth_for_these_energies": {"favours_the_defect": "most", "chemical_potentials_from_elements_at_0_K_eV": {"La": -7.78}, "in_equilibrium_with": ["O₂ gas at 1000 K and 1 bar", "solid ZnO from the Materials Project", "solid La₂Ti₂O₇ from the Materials Project"]}, "opposite_growth": {"chemical_potentials_from_elements_at_0_K_eV": {"La": -4.26}, "in_equilibrium_with": ["elemental Zn", "solid La₂TiO₅ from the Materials Project", "solid La₂O₃ from the Materials Project"], "adds_to_formation_energy_eV": 3.52}, "unpaired_electrons": {"+2": 1, "+1": 0, "-3": 0}, "capture_of_a_carrier": {"charge_before": 1, "captures": "electron", "zero_phonon_line_eV": 3.61, "relaxation_energy_eV": 3.25, "mean_phonon_energy_meV": null, "huang_rhys_factor": null, "classical_barrier_to_nonradiative_capture_eV": null, "emission_peak_if_radiative_eV": null, "emission_width_at_300_K_eV": null}}, "structure": {"cell": {"a": 5.568, "b": 5.629, "c": 9.651, "beta": 125.17}, "sites": [["La", "4e", 0.2572, 0.0387, 0.7492], ["Zn", "2a", 0, 0, 0], ["Ti", "2d", 0.5, 0, 0.5], ["O", "4e", 0.1773, 0.0205, 0.2588], ["O", "4e", 0.2628, 0.7023, 0.0421], ["O", "4e", 0.3433, 0.2192, 0.0446]], "relaxed_in": "r²SCAN", "starting_structure": "a measured one from the Crystallography Open Database"}, "ground_state": {"method": "r²SCAN", "program": "our DFT code", "energy_above_hull_meV_per_atom": 0, "magnetic_order": "none"}, "notes_on_the_results": {"notes": ["Aligned by the mean electrostatic potential, HSE06's valence-band top lies 0.79 eV below r²SCAN's, and its conduction-band bottom 0.55 eV above r²SCAN's, whose gap is 3.35 eV with the supercell's settings. Unless it is said below, a deep level stays put while those edges move, so its depth changes by that edge's shift.", "The level (+1/−3) takes more than one electron at once (negative U), and there the charge 0 lies 0.17 eV higher, −1 lies 0.33 eV higher and −2 lies 0.09 eV higher with its hole self-trapped (and its self-interaction taken out).", "At a charge of −3, its 8 nearest O (at first 2.40 to 2.80 Å away) move about 0.15 Å outwards. At a charge of +1, one O atom nearby moves 2.9 Å, into the empty site, and then has 2 O at 1.47 Å. At a charge of +2, with one unpaired electron and 77% of the atoms' spin on three O, one O atom nearby moves 2.9 Å, into the empty site, and then has 2 O at 1.38 Å.", "At a charge of +3 it or the atoms near it can rearrange, but the best such structure that was found misses being stable by 0.21 eV where it comes nearest: one O atom nearby moves 2.9 Å, into the empty site, and then has 2 O at 1.47 Å, and 5 atoms have between them formed 3 O–O bonds of 1.48 Å.", "At a charge of +1 the defect can capture an electron from the conduction-band bottom, which frees 3.61 eV. The atoms then rearrange, by 15.2 amu^½ Å in mass-weighted distance, and give 3.25 eV to phonons, so the emission peaks at 0.37 eV. Of that relaxation, 0.25 eV is the correction for the cell's size, mostly for the ions' polarisation beyond it. The motion and its forces are only those within the cell. An atom moves by 1.5 Å or more, so that distance is too long if a like site lies nearer. By the forces that set off that motion, the phonons' mean energy is 18 meV, and so the Huang–Rhys factor is 182. That makes the band 0.57 eV wide at half its height in the cold, and 0.98 eV at 300 K. The two states' parabolas cross 0.01 eV up, which is the classical barrier to capture without light. Any error in HSE06's gap passes into these energies. This capture is at the level (+1/0), 1.07 eV above the valence-band top and 3.61 eV below the conduction-band bottom. That isn't among the levels above, since the state at a charge of 0 misses being stable by 0.17 eV where it comes nearest. In that state, with one unpaired electron and 62% of the atoms' spin on one O, one O atom nearby moves 1.7 Å towards the site, and then has 1 O at 1.36 Å. One pair of parabolas doesn't describe so long a move, so the phonons' energy, the Huang–Rhys factor and the barrier can't be trusted. By these energies so much of what the capture frees goes to phonons that it would hardly give light, so its peak and width are only for information. The electron is taken from its band's edge, though by this method it first traps itself in this crystal, by 0.64 eV, which would lower the zero-phonon line by as much. In our tests in GaN, this method's emission peaks were 0.15 to 0.9 eV too low.", "At a charge of +1 at least one starting structure didn't settle, or rearranged the whole cell, and is left out. At a charge of −1 or above, the vacancy's holes can bond the anions around it in many ways. So further starting structures brought those anions together, or moved one towards the empty site. The most promising new structures, if any, were also relaxed in r²SCAN, and count where it finds them clearly lower. A still lower one isn't ruled out.", "With the Fermi level at the valence-band top, the formation energy is 6.85 eV at a charge of −2. By these runs that charge is never stable.", "O₂ is taken as no richer than at 1000 K and 1 bar, and all else is at 0 K. With the Fermi level less than 2.13 eV below the conduction-band bottom its energy is below zero, so it would form until it had pushed the Fermi level back.", "The size correction reaches 1.6 eV, so the energy at a charge of −3 is less sure. Only the nearest neighbours are listed, so longer bonds may be left out. In such a compound of Ti, HSE06's gap may be too wide as well as too narrow, and the levels' depths err with it. The edges' error also passes into the formation energies of charged states, and of those with a shallow or localised carrier."]}, "run_times": {"this_property": ["Our DFT code, r²SCAN single point (20 atoms, 36 k-points): 17 s on 4 vCPUs (AMD EPYC).", "Our DFT code, HSE06 single point with band energies (20 atoms, 24 k-points, bands at 5 k-points): 2.1 min on 16 vCPUs (AMD EPYC).", "Our DFT code, r²SCAN single point with band energies (20 atoms, 72 k-points, bands at 4 k-points): 25 s on 4 vCPUs (AMD EPYC).", "Our DFT code, r²SCAN DFPT Γ-point phonons, permittivity and Born charges with their ground state (20 atoms, 36 k-points, further k-points of its own for the field's response): 48 s on 16 vCPUs (AMD EPYC).", "pydefect, finite-size charge corrections, 77 runs: 2 to 4 s each on 4 vCPUs, summing to 3.0 min.", "Its runs, timed or not, include those on the perfect crystal, and any on an element, but not those behind its hull of competing phases."]}}